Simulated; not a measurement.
{"formula": "Ni2GaGe2", "space_group": "Pmmn", "property": "optical response and colour of a metal", "method": {"name": "r²SCAN", "program": "dft", "known_error": "In our tests on 21 metals, its reflectance near 633 nm missed the measured one by 4 percentage points in the median, but by 19 to 28 in copper, TiN and AuAl₂, and in an earlier test by 38 in VN."}, "notes": ["The spectrum is that of independent particles, without local fields or spin–orbit coupling. The free electrons' damping isn't calculated, but taken as 0.1 eV. The transitions between bands are smeared by 0.1 eV, and their lifetimes, which would smooth peaks and dips, are left out.", "A reflectance is a flat surface's at normal incidence, and the colour is that of its mirror reflection in daylight. They and ε are means over polarisations. The film is free-standing and has that mean ε, and the sunlight is AM1.5G. The sphere is far smaller than the wavelength, and a value for a range is a mean over photon energy.", "The lowest plasmon is taken as the first energy at which ε₁ rises through zero with an ε₂ under 2, or under 5 if that zero is sharp. The strongest peak of energy loss can lie far higher. Over 8 eV ε₁ often grazes zero, so the plasmon can be many eV wide, and another zero could have counted. Its energy hasn't been tested against measurement."], "structure": {"origin_choice": 2, "cell": {"a": 4.045, "b": 4.116, "c": 8.364}, "sites": [["Ni", "2a", 0.25, 0.25, 0.0046], ["Ni", "2a", 0.25, 0.25, 0.338], ["Ga", "2b", 0.25, 0.75, 0.1754], ["Ge", "2b", 0.25, 0.75, 0.4961], ["Ge", "2b", 0.25, 0.75, 0.8304]], "relaxed_in": "r²SCAN", "starting_structure": "a calculated one from the Alexandria database"}, "values": {"unscreened_plasma_energy_of_free_electrons_eV": 5.07, "least_unscreened_plasma_energy_over_polarisations_eV": 3.78, "polarisation_of_plasmon_and_onset": "along b", "lowest_plasmon_eV": 18.01, "interband_onset_eV": null, "reflectance_percent": {"450 nm": 54, "550 nm": 60, "633 nm": 60, "650 nm": 60}, "permittivity_at_633_nm": {"ε1": -3.2, "ε2": 25}, "interband_ε2": {"0.5 eV": 46, "0.75 eV": 37, "1 eV": 37, "1.25 eV": 36, "1.5 eV": 33, "2 eV": 24, "3 eV": 11, "5 eV": 14}, "plasmonic_quality_−ε1/ε2_at_633_nm": 0.13, "colour_CIELAB": {"L*": 82, "a*": -3, "b*": 5, "C*": 6}, "sunlight_absorbed_by_an_opaque_piece_percent": 38, "daylight_through_a_10_nm_film_percent": 20, "width_of_hyperbolic_range_eV": 0.0, "absorption_of_a_small_sphere_in_water_um2_per_um3": {"400 to 700 nm": 16, "700 to 1350 nm": 4.3}, "mean_interband_ε2_from_800_to_2500_nm": 37}, "ground_state": {"method": "r²SCAN", "program": "dft", "energy_above_hull_meV_per_atom": 100, "magnetic_order": "none"}, "notes_on_the_results": {"notes": ["The free electrons' plasma energy is 5.07 eV (5.6 along a, 5.6 along b and 3.8 along c). The plasmon is given for light polarised along b, where the crystal conducts best. That polarisation's ε₁ first rises through zero at 3.23 eV, but with an ε₂ of 10 that is too damped to count as a plasmon. The lowest zero that is sharp, or has little loss, is the plasmon at 18.01 eV.", "Up to 8 eV, the mean ε₂ of the transitions between bands has a local peak of 20 at 4.4 eV. For light polarised along b, the ε₂ of the transitions between bands is already over 1 at 0.3 eV, the lowest energy that is looked at, so no onset is given. A clear window, in which it stays under 1 just above the plasmon, is looked for only where the plasmon lies under 5 eV.", "At 633 nm, depending on the polarisation, it reflects 59% along a, 57% along b and 62% along c, a contrast of 5 points.", "Between 0.5 and 5 eV, a small sphere of it in water absorbs with its most prominent peak at 3.44 eV, where its cross-section for each volume is 30 μm² per μm³ and ε is 0.88 + 10i for the polarisation that absorbs most. By 5 eV that cross-section has risen further, to 38. The sphere's plasmon needs ε₁ near −3.5 and a small ε₂.", "From 1.01 eV to 1.46 eV, ε₁ is negative for one polarisation and positive for another, and that is the widest of several such stretches. But to count as hyperbolic it has to be larger in size than ε₂ in both, and no such range is 0.05 eV wide. Within that stretch it comes nearest at 1.24 eV, where ε is −5.7 + 36i along a, −0.41 + 38i along b and 2.9 + 38i along c."]}, "run_times": {"this_property": ["r²SCAN single point with independent-particle optics (10 atoms, 448 k-points, 224-point k-mesh for the optics, 143 bands, k·p interpolation between the k-points): 3.5 min on 4 vCPUs (Intel Xeon)."]}}